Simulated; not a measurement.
{"formula": "Ta3Nb4Au2", "space_group": "C2/m", "property": "Mössbauer parameters", "of": {"nucleus": "197Au"}, "method": {"name": "r²SCAN", "program": "dft", "known_error": "Those of linear gold(I) were 11 to 38% too small, and those of square-planar gold(III) up to 1.9 mm/s off, most of all where the measured one is near zero."}, "notes": ["Spin–orbit coupling is left out, which can move the gradients at and beside Ta and Au. In our tests it moved some heavy elements' by next to nothing, and Bi's in Bi₂Se₃ by over half.", "The line was fitted to shifts from −1.47 to +2.45 mm/s, so one outside that range may be further off."], "values": {"sites": {"Au": {"isomer_shift_mm_per_s": null, "quadrupole_splitting_mm_per_s": 1.24, "Vzz_1e21_V_per_m2": 11.5, "asymmetry": 0.35, "Vzz_axis": "along b"}}}, "structure": {"cell": {"a": 10.061, "b": 3.503, "c": 9.582, "beta": 108.28}, "sites": [["Ta", "2a", 0, 0, 0], ["Ta", "4i", 0.3389, 0, 0.4499], ["Nb", "4i", 0.0036, 0, 0.6689], ["Nb", "4i", 0.339, 0, 0.1042], ["Au", "4i", 0.3268, 0, 0.7729]], "relaxed_in": "r²SCAN", "starting_structure": "a calculated one from the Alexandria database"}, "ground_state": {"method": "r²SCAN", "program": "dft", "energy_above_hull_meV_per_atom": 94, "magnetic_order": "none"}, "notes_on_the_results": {"notes": ["The parameters are for atoms at rest. Velocities are for the γ ray of 77.3 keV. The splitting has the sign of eQVzz, for the ground level's tabulated quadrupole moment Q of +547 mb (Stone, IAEA, INDC(NDS)-0833, 2021).", "At Au the isomer shift comes out as +4.68 mm/s.", "By Löwdin's projections in the DFT code, Au's d orbitals hold 9.43 electrons, and dxy + dx²−y² − (dxz + dyz)/2 − dz² is −0.03, with z along the axis of Vzz. These counts move charge from anions to cations, so they compare only between sites with like neighbours, and to about 0.03 electron. A positive imbalance makes Vzz more positive, but uneven p orbitals, which aren't counted, often outweigh it.", "The isomer shift is against a source in Pt, from the density at the nucleus by a straight line that is fitted to the measured shifts of 12 sites. It misses those by nearly a fifth of their range, so the shift isn't given as a value."]}, "run_times": {"this_property": ["r²SCAN single point with electric field gradients (9 atoms, 2,541 k-points): 67 s on 16 vCPUs (Intel Xeon).", "r²SCAN single point with electric field gradients on a coarser k-mesh as a check (9 atoms, 1,152 k-points): 3.2 min on 4 vCPUs (Intel Xeon).", "r²SCAN single point (9 atoms, 675 k-points): 26 s on 16 vCPUs (Intel Xeon).", "Together these used 38 vCPU-minutes."]}}